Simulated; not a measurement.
{"formula": "BaV10O15", "space_group": "Cmce", "property": "magnetic ordering temperature, exchange couplings and magnons", "method": {"name": "r²SCAN linear response, with a classical Monte Carlo", "program": "The DFT code and UppASD 6.0.2"}, "notes": ["These values belong to the calculated collinear order, which may well not be the real one, and another order would have others.", "The spins are turned slightly, with all the electrons free to relax, and the energy is mapped on E = −Σ J e·e over pairs of unit vectors, so a positive J favours parallel spins.", "The response leaves out the U with which the crystal was relaxed.", "The model leaves out anisotropy, which can hold a collinear order against a small gain.", "The Curie–Weiss temperature is much rougher than an ordering temperature, and can have the wrong sign where couplings compete.", "A coupling's neighbours are the number of such pairs that an atom of its first site has, on average.", "An element's sites are numbered as they come in the structure.", "The remaining notes are on the crystal's structure and ground state.", "In our tests on oxides, the gap in r²SCAN with a U missed measured ones by 0.5 eV on average, and was about as often too wide as too narrow.", "r²SCAN+U can choose the wrong magnetic order, or give one to a crystal that really has none."], "caution": "Some of these results are doubtful; see the notes after them.", "values": {"neel_temperature_K": null, "mean_field_temperature_K": null, "curie_weiss_temperature_K": -264, "model_keeps_the_order": false, "magnon_bandwidth_meV": null, "mean_spins_with_what_they_induce_μB": {"V1": 1.98, "V2": 1.89, "V3": 2.17}, "chief_couplings": [{"pair": "V3–V3", "distance_Å": 2.51, "neighbours": 1, "spins": "parallel", "J_meV": 51.7}, {"pair": "V3–V3", "distance_Å": 2.84, "neighbours": 1, "spins": "opposed", "J_meV": -65.0}, {"pair": "V2–V3", "distance_Å": 2.88, "neighbours": 1, "spins": "opposed", "J_meV": -41.5}, {"pair": "V2–V3", "distance_Å": 2.99, "neighbours": 1, "spins": "parallel", "J_meV": 5.8}, {"pair": "V2–V3", "distance_Å": 3.73, "neighbours": 0.5, "spins": "opposed", "J_meV": -11.6}, {"pair": "V2–V3", "distance_Å": 3.73, "neighbours": 0.5, "spins": "opposed", "J_meV": -8.7}, {"pair": "V2–V2", "distance_Å": 2.89, "neighbours": 1, "spins": "opposed", "J_meV": -28.1}, {"pair": "V1–V3", "distance_Å": 2.97, "neighbours": 1, "spins": "opposed", "J_meV": -4.2}, {"pair": "V1–V3", "distance_Å": 2.97, "neighbours": 1, "spins": "parallel", "J_meV": -0.8}, {"pair": "V1–V2", "distance_Å": 3.05, "neighbours": 2, "spins": "half opposed", "J_meV": -13.4}, {"pair": "V1–V2", "distance_Å": 3.55, "neighbours": 2, "spins": "half opposed", "J_meV": 16.6}]}, "measured": ["Measured: Curie-Weiss temperature -1156 K (magnetic susceptibility)."], "structure": {"cell": {"a": 11.58, "b": 10.173, "c": 9.549}, "sites": [["Ba", "4a", 0, 0, 0], ["V", "8f", 0, 0.1772, 0.3686], ["V", "16g", 0.1248, 0.0862, 0.6416], ["V", "16g", 0.2442, 0.166, 0.1187], ["O", "4b", 0.5, 0, 0], ["O", "8d", 0.26, 0, 0], ["O", "8e", 0.25, 0.3223, 0.25], ["O", "8f", 0, 0.1574, 0.7541], ["O", "16g", 0.123, 0.2381, 0.5032], ["O", "16g", 0.1257, 0.0865, 0.2578]], "relaxed_in": "r²SCAN+U (U = 1 eV on V)", "starting_structure": "a measured one from the Crystallography Open Database"}, "ground_state": {"method": "r²SCAN+U", "program": "dft", "energy_above_hull_meV_per_atom": 0, "magnetic_order": "antiferromagnetic", "kind_of_order_is_decided_in_this_method": false}, "notes_on_the_results": {"notes": ["In this calculation it is an insulator, with a gap of 0.49 eV. That is judged on a k-mesh, between whose points so narrow a gap may close. The moment on O2 (0.10 μB) counts as induced, and not as a spin. Induced moments are by Hirshfeld's partitioning.", "All of one atom's couplings add up to: V1 +14.3, V2 +83.2, V3 +160 meV. In such a sum each counts as positive where it favours this order. The model fades them out between 7 and 14 Å, and each sum is of the faded ones, though the chief couplings are given whole. Pairs that the crystal's symmetry relates have different couplings in this order, which no Heisenberg model on a rigid lattice would give. The couplings are therefore averaged, and then add up to: V1 +2.16, V2 +79.3, V3 +158 meV. In the model, parallel spins lie 81 meV per spin above this order, with the structure held.", "Cooled in UppASD, the model ends in a spiral or canted state, 2.3 meV per spin below this order. That gain is 4.5% of the cooled state's energy. In that state the V1–V2 pairs at 3.05 Å that are parallel in this order have a mean cosine of −0.44, and the V1–V2 pairs at 3.55 Å that are opposed in this order have a mean cosine of +0.44. That is for the averaged couplings. With those that were calculated, a small turn lowers this order's energy.", "In a classical Monte Carlo (UppASD) the cooled state orders at 164 K, against 551 K in mean field. Since that state isn't the collinear order that was calculated, neither of its temperatures is given as a value. Couplings from small turns may not hold so far from the calculated order, so they suggest only that turning some spins would lower it.", "The response is on a k-mesh of 60 points, with a smearing of 0.05 eV.", "With the same couplings, quantum spins that all had one S would have mean-field and Curie–Weiss temperatures (S + 1)/S times as large as these classical ones. But the model's moments differ in size, and if the real spins do too, no such factor holds.", "The remaining notes are on the crystal's structure and ground state.", "The magnetic order is undecided, since the lowest states are too close to rank with confidence.", "In its magnetic order, a distortion strains the crystal by up to 0.3% and shifts atoms by up to 0.01 Å, which is averaged out in the structure that is given."]}, "run_times": {"this_property": ["r²SCAN single point (52 atoms, 36 k-points, spin-polarised, light settings): 2.1 min on 16 vCPUs (Intel Xeon).", "r²SCAN single point with exchange couplings (52 atoms, 60 k-points, spin-polarised): 7.3 min on 60 vCPUs (Intel Xeon).", "UppASD, classical Heisenberg Monte Carlo temperature scan with the model's ground state (20 spins and 4,044 couplings per cell, supercells of some thousands of spins): 5.9 min on 2 vCPUs (AMD EPYC).", "Together these used 8.0 vCPU-hours."]}}